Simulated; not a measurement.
{"formula": "Tb3Mn2C6", "space_group": "P6_3/m", "property": "orbital make-up of the electronic states", "method": {"name": "r²SCAN, with Löwdin's projections of the states", "program": "our DFT code", "known_error": "In our tests on 61 crystals, our DFT code and VASP agreed within 0.05 eV on a centre and 1 point on a share nine times in ten, but another choice of orbitals often changes a share by 10 to 60% of itself, and typically moves a centre by 0.1 eV, or by 0.3 for an early metal's d and 0.7 for a metal's p."}, "notes": ["Our DFT code projects the states on free atoms' orbitals, made orthogonal by Löwdin's method, and our own script averages over energy, so counts and shares are approximate.", "A shell's centre is the mean energy of the middle 80% of its filled states, over all its element's atoms, and its marks are the means around their 10% and 90% points. Its count includes its share of the bonds, so a formally empty shell has one too.", "Energies are from the Fermi level, and states are counted down to −12 eV, or −17 for Tb 5d and C 2p. A shell may have gaps between its marks, so its centre is a mean and needn't be a level. Weight in a distant band can pull a mark far out, and the centre too.", "Densities of states are of both spins, and are converged to about 5%, except beside narrow peaks and in dips. Those at the Fermi level are averaged over about 0.1 eV, so beside a steep edge they take in its tail.", "The rest of the states lies in shells that aren't named, such as most elements' outer s, or in no orbital, as between the atoms. Most metals' empty p shells aren't projected on, so their neighbours' counts and shares take in part of that weight.", "The d shell of Tb is wide enough to take in part of the neighbours' states, so its weight in the filled states and at the Fermi level can be too high.", "The remaining notes are on the crystal's structure and ground state.", "Tb is calculated as trivalent, with its 4f electrons held in the core, so their moment and levels are left out. Its PAW file is pslibrary's, regenerated with an added f projector that was set by agreement with VASP.", "r²SCAN can give a metal moments that are too large, or that the real one lacks, and can choose the wrong order."], "values": {"filled_shells": {"Tb 5d": {"electrons_per_atom": 2.0, "centre_eV": -3.85, "lower_mark_eV": -11.2, "upper_mark_eV": -0.9}, "Mn 3d": {"electrons_per_atom": 5.7, "centre_eV": -2.7, "lower_mark_eV": -6.3, "upper_mark_eV": -0.8}, "C 2p": {"electrons_per_atom": 3.2, "centre_eV": -5.27, "lower_mark_eV": -10.1, "upper_mark_eV": -1.7}}, "states_at_the_fermi_level_per_eV_per_atom": 0.19, "mean_states_per_eV_per_atom_in_ranges_from_the_fermi_level": {"−1.5 to 0 eV": 0.39, "−0.3 to 0 eV": 0.2, "0 to 0.3 eV": 0.25, "0 to 1.5 eV": 0.41}, "shares_at_the_fermi_level_percent": {"Mn 3d": 35, "Tb 5d": 29, "C 2p": 27, "the rest": 9}, "states_at_the_fermi_level_per_eV_per_atom_of_its_element": {"Tb 5d": 0.2, "Mn 3d": 0.37, "C 2p": 0.096}}, "structure": {"cell": {"a": 8.113, "c": 5}, "sites": [["Tb", "6h", 0.3802, 0.0643, 0.25], ["Mn", "2b", 0, 0, 0], ["Mn", "2c", "1/3", "2/3", 0.25], ["C", "6h", 0.035, 0.8063, 0.25], ["C", "6h", 0.1367, 0.7147, 0.25]], "relaxed_in": "r²SCAN", "starting_structure": "a calculated one from the Materials Project"}, "ground_state": {"method": "r²SCAN", "program": "our DFT code", "energy_above_hull_meV_per_atom": 13, "magnetic_order_without_4f_moments": "ferromagnetic"}, "notes_on_the_results": {"notes": ["Within 1.5 eV of the Fermi level the density of states, per eV and atom and averaged over about 0.1 eV, is highest (0.69) at −1.40 eV. It stays above half of that from −2.48 to −0.98 eV, which reaches beyond those 1.5 eV. Within 1.5 eV of the Fermi level it is lowest (0.18) at −0.10 eV."]}, "run_times": {"this_property": ["Our DFT code, r²SCAN single point with density of states (22 atoms, 175 k-points, 1,300-point k-mesh for the density of states, spin-polarised): 69 s on 16 vCPUs (AMD EPYC)."]}}